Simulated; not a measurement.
{"formula": "Lu6Ge4O17", "space_group": "P2/c", "property": "spin–orbit splittings at the band edges", "method": {"name": "r²SCAN with spin–orbit coupling", "program": "dft", "known_error": "In our tests on 11 semiconductors with no atom heavier than tellurium, r²SCAN's split-off energies were typically 5% under the measured ones (in Carrier and Wei, arXiv:cond-mat/0403409), while its gaps are usually too narrow, and its spin splittings have had only one test against measurement (Sakano et al., arXiv:1205.3005)."}, "notes": ["The bands, and so the gap, were made self-consistent with spin–orbit coupling, with no atom moved.", "The crystal has an inversion, which with time reversal keeps every level twofold, so no band's spins are split.", "r²SCAN puts lutetium's filled 4f level too high, so it may form the valence top here or mix into it, where a real crystal's doesn't.", "The remaining notes are on the crystal's structure and ground state.", "The gap in r²SCAN is typically 20 to 30% too narrow, by our tests."], "structure": {"cell": {"a": 10.89, "b": 6.868, "c": 10.528, "beta": 111.58}, "sites": [["Lu", "4g", 0.073, 0.1617, 0.4266], ["Lu", "4g", 0.3304, 0.4053, 0.6946], ["Lu", "4g", 0.4515, 0.2533, 0.0256], ["Ge", "4g", 0.117, 0.3613, 0.8967], ["Ge", "4g", 0.2764, 0.0761, 0.229], ["O", "2e", 0, 0.5296, 0.25], ["O", "4g", 0.0549, 0.1558, 0.9488], ["O", "4g", 0.1286, 0.1426, 0.2482], ["O", "4g", 0.1461, 0.4477, 0.5128], ["O", "4g", 0.2573, 0.1122, 0.6119], ["O", "4g", 0.2597, 0.3239, 0.8623], ["O", "4g", 0.344, 0.2764, 0.1722], ["O", "4g", 0.4005, 0.0222, 0.3872], ["O", "4g", 0.4855, 0.4229, 0.6126]], "relaxed_in": "r²SCAN", "starting_structure": "a measured one from the Crystallography Open Database"}, "values": {"r²SCAN_gap_without_the_coupling_eV": 4.14, "r²SCAN_gap_with_the_coupling_eV": 4.03, "valence_top_at": "Γ", "conduction_bottom_at": "Γ", "valence_spin_splitting_meV": 0, "valence_spin_splitting_coefficient_α_eV_Å": 0, "conduction_spin_splitting_meV": 0, "conduction_spin_splitting_coefficient_α_eV_Å": 0}, "ground_state": {"method": "r²SCAN", "program": "dft", "energy_above_hull_meV_per_atom": 14, "magnetic_order": "none"}, "notes_on_the_results": {"notes": ["Without the coupling, neither edge is a threefold level that lies clear of the other bands, so no split-off energy is given."]}, "run_times": {"this_property": ["r²SCAN+SOC single point with band energies (54 atoms, 18 k-points, with a search for the band edges over many further k-points): 1.9 min on 16 vCPUs (AMD EPYC)."]}}